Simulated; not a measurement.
{"formula": "Zr3Cu4Si6", "space_group": "I4/mmm", "property": "plasma frequency and Fermi velocity", "method": {"name": "r²SCAN", "program": "The DFT code and BoltzTraP2 26.3.1", "known_error": "In our tests on 28 metals, its plasma frequencies missed the measured ones by 13% in the median and were mostly too high, most of all in the magnets Fe and FeSn, at 1.7 and 2.6 times the measured."}, "notes": ["BoltzTraP2 interpolated the bands from 1872 irreducible k-points. The sums over the Fermi surface are at 300 K, without spin–orbit coupling. The plasma frequency is Drude's, unscreened. All electrons are taken to have one mean free path λ, which isn't calculated. Correlations that make electrons heavier are left out."], "values": {"plasma_frequency_eV": 3.52, "rms_fermi_velocity_1e5_m_per_s": 5.97, "resistivity_times_mean_free_path_1e-16_ohm_m2": 24.5, "lowest_plasma_frequency_eV": 2.25, "highest_plasma_frequency_eV": 4.01, "resistivity_times_mean_free_path_along_best_axis_1e-16_ohm_m2": 19.4, "resistivity_times_mean_free_path_along_worst_axis_1e-16_ohm_m2": 52.1}, "structure": {"cell": {"a": 3.713, "c": 28.19}, "sites": [["Zr", "2a", 0, 0, 0], ["Zr", "4e", 0, 0, 0.3256], ["Cu", "8g", 0, 0.5, 0.0899], ["Si", "4d", 0, 0.5, 0.25], ["Si", "4e", 0, 0, 0.1446], ["Si", "4e", 0, 0, 0.4591]], "relaxed_in": "r²SCAN", "starting_structure": "a measured one from the Crystallography Open Database"}, "ground_state": {"method": "r²SCAN", "program": "dft", "energy_above_hull_meV_per_atom": 0, "magnetic_order": "none"}, "notes_on_the_results": {"notes": ["The plasma frequency is 4.01 eV in the ab plane and 2.25 along c, with a root mean square of 3.52.", "The resistivity times λ is 19.4 × 10⁻¹⁶ Ω m² in the ab plane and 52.1 along c, with a harmonic mean of 24.5."]}, "run_times": {"this_property": ["r²SCAN single point with band energies (13 atoms, 256 k-points, bands at 51 k-points): 13 s on 4 vCPUs (AMD EPYC).", "r²SCAN single point with band energies, 9 runs (13 atoms, 256 k-points): from 11 s (bands at 132 k-points) to 46 s (bands at 936 k-points) on 16 vCPUs (AMD EPYC), summing to 3.6 min.", "BoltzTraP2, band interpolation and Boltzmann transport, 5 runs (13 atoms, 4 bands): from 4 s (51 irreducible k-points) to 18 s (1,872 irreducible k-points) on 4 vCPUs (AMD EPYC), summing to 38 s.", "Together these used 61 vCPU-minutes."]}}